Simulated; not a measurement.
{"formula": "La3Co4Al4", "space_group": "I-43m", "property": "altermagnetism and spin splitting", "method": {"name": "r²SCAN", "program": "dft", "known_error": "Its classing of a given order agreed with a second analysis for all 137 antiferromagnets in our tests, so it is as sure as the calculated order and structure."}, "notes": ["The remaining notes are on the crystal's structure and ground state.", "r²SCAN puts the magnetic metals Cr, Fe and Co too low in energy beside many of their compounds, so one that has been made can seem unstable, most of all where that element is among its competing phases.", "r²SCAN can give a metal moments that are too large, or that the real one lacks, and can choose the wrong order."], "caution": "The crystal's structure or ground state is in some doubt; see the notes after the results.", "values": {"is_altermagnet": false, "largest_spin_moment_within_a_sphere_μB": 1.13, "best_other_order_less_best_altermagnet_meV_per_magnetic_atom": -7.2}, "structure": {"cell": {"a": 7.52}, "sites": [["La", "6b", 0, 0.5, 0.5], ["Co", "8c", 0.118, 0.118, 0.118], ["Al", "8c", 0.3024, 0.3024, 0.3024]], "relaxed_in": "r²SCAN", "starting_structure": "a calculated one from the Alexandria database"}, "ground_state": {"method": "r²SCAN", "program": "dft", "energy_above_hull_meV_per_atom": 106, "magnetic_order": "antiferromagnetic"}, "notes_on_the_results": {"notes": ["In the calculated order, spins are opposed in 2/3 of the Co–Co pairs at 2.51 Å. The real crystal's pattern can be another.", "It isn't an altermagnet, since a translation takes one spin's atoms to the other's, which makes the two spins' bands the same at every k-point. Of the orders that were searched, the best altermagnet lies 7.2 meV per Co higher. That compares the best order of each sort on the structure and k-points of the search's rougher runs, and so leaves out what each gains by relaxing. The two oppose about the same shares of the near pairs of spins, so a list of orders by those shares may show them as one.", "The remaining notes are on the crystal's structure and ground state.", "In its magnetic order, a distortion strains the crystal by up to 1.2% and shifts atoms by up to 0.05 Å, which is averaged out in the structure that is given."]}}